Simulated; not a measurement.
{"series": "Loss of a proton from Mg(II) with 1 × 1-hydroxyethane-1,1-diphosphonate, at a net charge of q", "what_changes": "the net charge q, by protons", "about": "These values are gathered from the members' own records, and the series may have further members that aren't given here. A pair of members is compared in the methods that have both. The methods disagree on it if two put it in opposite orders, each by more than any stated margin, and it's otherwise too close to tell if one is within that margin. Signs are counted likewise. A percentage is null where the mean size is within the margin. Agreement between methods doesn't show that they're right.", "quantities": [{"quantity": "pKa, with 12 outer waters", "methods_and_checks": ["Single points in def2-TZVPD and SMD water, with any CCSD(T) in a local approximation (DLPNO) and near its basis limit, on B3LYP-D4's structures and vibrations of the lowest forms that a learned potential proposed, at 25 °C. Any CCSD(T) has ωB97M-V's outer waters. All methods share their arrangements, which scatter by about 6 kJ/mol a solute, so small differences between members may be chance. Against 183 pKa values of complexes and oxoacids that were measured, or follow from measured constants, ωB97M-V's values with 12 outer waters were 1.6 powers of ten off on average (26% of their mean size), with a mean error of −0.3. The other methods' average misses were: PBE0-D3(BJ) 2.2, r²SCAN-D4 2.6, CCSD(T) 2.1 (on 81). Between like-charged cases that differ only in the ion or the ligand, the 1548 changes were off by 55% of their measured mean size, and 90% of the 1221 of a power of ten or more had the right sign. Within one oxidation state, the 563 changes were off by 80% of their measured mean size, and 85% of the 362 of a power of ten or more had the right sign. The check of ωB97M-V, whose marks were 2 powers of ten, 50% and 85%, was missed. "], "members": [{"member": "q = +1", "note": "[Mg(C₂H₇O₇P₂)(H₂O)₄]⁺ ⇌ [Mg(C₂H₆O₇P₂)(H₂O)₄] + H⁺.", "ωB97M-V": -1.9, "PBE0-D3(BJ)": -2.2, "r²SCAN-D4": -2.6}, {"member": "q = 0", "note": "[Mg(C₂H₆O₇P₂)(H₂O)₄] ⇌ [Mg(C₂H₅O₇P₂)(H₂O)₄]⁻ + H⁺.", "ωB97M-V": 7.1, "PBE0-D3(BJ)": 6.4, "r²SCAN-D4": 6.4}, {"member": "q = −1", "note": "[Mg(C₂H₅O₇P₂)(H₂O)₄]⁻ ⇌ [Mg(C₂H₄O₇P₂)(H₂O)₄]²⁻ + H⁺.", "ωB97M-V": 7.9, "PBE0-D3(BJ)": 6.2, "r²SCAN-D4": 5.5}], "agreement": {"margin": 0.5, "all methods": {"on_each_member's_sign": {"agree": 3, "disagree": 0}, "on_each_pair's_order": {"agree": 2, "disagree": 1}}, "PBE0-D3(BJ) against ωB97M-V": {"on_each_member's_sign": {"agree": 3, "disagree": 0}, "on_each_pair's_order": {"agree": 2, "disagree": 0, "too_close_to_tell": 1}, "mean_difference": -0.9, "mean_absolute_difference_as_percent_of_the_mean_size": 16.0, "mean_absolute_difference_in_changes_between_members_as_percent_of_their_mean_size": 14.3}, "r²SCAN-D4 against ωB97M-V": {"on_each_member's_sign": {"agree": 3, "disagree": 0}, "on_each_pair's_order": {"agree": 2, "disagree": 1}, "mean_difference": -1.27, "mean_absolute_difference_as_percent_of_the_mean_size": 22.5, "mean_absolute_difference_in_changes_between_members_as_percent_of_their_mean_size": 17.3}}}, {"quantity": "pKa, with no outer waters", "methods_and_checks": ["Single points in def2-TZVPD and SMD water, with any CCSD(T) in a local approximation (DLPNO) and near its basis limit, on B3LYP-D4's structures and vibrations of the lowest forms that a learned potential proposed, at 25 °C. Each species' form was chosen by ωB97M-V, allowing for outer waters, and so needn't be its lowest without them, or in another method. Against 184 pKa values of complexes and oxoacids that were measured, or follow from measured constants, ωB97M-V's values with no outer waters were 3.7 powers of ten off on average (61% of their mean size), with a mean error of −1.6. The other methods' average misses were: PBE0-D3(BJ) 3.7, r²SCAN-D4 3.6, LC-ωPBE-D3(BJ) 3.8, CCSD(T) 4.3 (on 98). Between like-charged cases that differ only in the ion or the ligand, the 1583 changes were off by 91% of their measured mean size, and 87% of the 1256 of a power of ten or more had the right sign. Within one oxidation state, the 564 changes were off by 118% of their measured mean size, and 85% of the 363 of a power of ten or more had the right sign. The check of ωB97M-V, whose marks were 2 powers of ten, 50% and 85%, was missed. "], "members": [{"member": "q = +1", "note": "[Mg(C₂H₇O₇P₂)(H₂O)₄]⁺ ⇌ [Mg(C₂H₆O₇P₂)(H₂O)₄] + H⁺.", "ωB97M-V": -1.9, "PBE0-D3(BJ)": 0.8, "r²SCAN-D4": -0.4, "LC-ωPBE-D3(BJ)": 0.8}, {"member": "q = 0", "note": "[Mg(C₂H₆O₇P₂)(H₂O)₄] ⇌ [Mg(C₂H₅O₇P₂)(H₂O)₄]⁻ + H⁺.", "ωB97M-V": 5.2, "PBE0-D3(BJ)": 7.7, "r²SCAN-D4": 6.1, "LC-ωPBE-D3(BJ)": 7.9}, {"member": "q = −1", "note": "[Mg(C₂H₅O₇P₂)(H₂O)₄]⁻ ⇌ [Mg(C₂H₄O₇P₂)(H₂O)₄]²⁻ + H⁺.", "ωB97M-V": 9.4, "PBE0-D3(BJ)": 12.2, "r²SCAN-D4": 10.8, "LC-ωPBE-D3(BJ)": 12.0}], "agreement": {"margin": 0.5, "all methods": {"on_each_member's_sign": {"agree": 2, "disagree": 1}, "on_each_pair's_order": {"agree": 3, "disagree": 0}}, "PBE0-D3(BJ) against ωB97M-V": {"on_each_member's_sign": {"agree": 2, "disagree": 1}, "on_each_pair's_order": {"agree": 3, "disagree": 0}, "mean_difference": 2.67, "mean_absolute_difference_as_percent_of_the_mean_size": 48.5, "mean_absolute_difference_in_changes_between_members_as_percent_of_their_mean_size": 2.7}, "r²SCAN-D4 against ωB97M-V": {"on_each_member's_sign": {"agree": 2, "disagree": 0, "too_close_to_tell": 1}, "on_each_pair's_order": {"agree": 3, "disagree": 0}, "mean_difference": 1.27, "mean_absolute_difference_as_percent_of_the_mean_size": 23.0, "mean_absolute_difference_in_changes_between_members_as_percent_of_their_mean_size": 5.3}, "LC-ωPBE-D3(BJ) against ωB97M-V": {"on_each_member's_sign": {"agree": 2, "disagree": 1}, "on_each_pair's_order": {"agree": 3, "disagree": 0}, "mean_difference": 2.67, "mean_absolute_difference_as_percent_of_the_mean_size": 48.5, "mean_absolute_difference_in_changes_between_members_as_percent_of_their_mean_size": 0.9}}}]}